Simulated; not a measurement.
{"what": "The passage of one Ca atom through monolayer 1H-WS₂ with two S vacancies, one in each face and as close as they can be.", "series": ["Metals through monolayer 1H-WS₂ with two S vacancies, one in each face and as close as they can be (the metal changes)", "Ca through openings in monolayer 1H-WS₂ (the opening changes)", "Ca through sheets with two chalcogen vacancies, one in each face and as close as they can be (the sheet changes)"], "method": "Plane-wave PAW DFT in our DFT code, with a smooth cutoff about 330 eV, Gaussian smearing of 0.01 eV, a dipole correction and a search for lower electronic states at each minimum and top. Structures, and every value that names no other method, are from r²SCAN+rVV10 on Γ alone, at its own lattice constant. The values of HSE06+rVV10, rev-vdW-DF2, RPBE are single points at those structures, and not their own minima or saddles. HSE06's rVV10 has our DFT code's own fitted damping. RPBE has no dispersion. Each value under energies includes the change that r²SCAN+rVV10 gave on a Γ-centred 3×3 k-mesh. The periodic cell is neutral, with one guest, and the sheet free-standing, with no substrate, metal film or field. Energies are static, with no zero-point or thermal terms, and with collinear spin and no spin–orbit coupling.", "search": "The learned potential PET-MAD-S 1.6 proposed the structures: it dropped the atom on up to ten spots of each face (or of one, where they're alike) and put it at 16 random places in the sheet, all within 2.4 Å of the defect's middle, and relaxed 11 ways through, of which 2 had their minima relaxed in DFT. The minima and tops given here were then relaxed in r²SCAN+rVV10, with every atom free and the cell fixed, the tops by a climbing elastic band. The atom was also dropped into the widest channel in r²SCAN+rVV10 itself. The path is the lowest over all those hops, which may be joined through copies by symmetry. Hops that looked far lower than the highest weren't climbed. No path was tried on which the atom stays behind in place of one of the sheet's, so a lower route may exist.", "lab_check": "The barriers are unchecked, as we found no measured one for a metal's passage through a known opening. Against related measurements, mostly on supported sheets or bulk crystals, r²SCAN+rVV10 missed two of our marks. Taking a top under the free atom's energy plus 0.3 eV as passable, it gave 4 of 5 reported outcomes (3 of them inferred with DFT's help), but not the only one that was blocked, Au at bilayer silica. For K on graphene it gave a binding 46% (0.46 eV) stronger, and a height just over 7% lower, than those on graphite, against marks of 25% and 7%. It met our marks on 6 bond lengths in graphene's holes (1.2% off on average; 4 are EXAFS fits of N-doped carbon powders) and on adatoms' sites and magnetism (5 of 6 right, but not Co's site).", "known_errors": "The search can miss a lower path or minimum. A second one, with other random starts and twice the effort, moved 5 of 58 random cases' barriers by over 0.1 eV: one down by 0.4 eV (53%), and four up by 8 to 14%. Another learned potential led DFT to a barrier over 0.1 eV lower in 2 of 27 (by 4 to 5%), and to such a deeper minimum in 1 of 28 (by 7% of its binding). Cells about twice as large moved 10 barriers by 0.05 eV on average (1.5% of their mean, but 45% of the smallest), and their binding energies by up to 7%, though the cases that depend most on the k-mesh weren't among them. In 4 cases VASP, on the same structures, differed by up to 0.02 eV in the barrier (at most 8%) and up to 0.13 eV in the binding energy (29% of that one).", "definitions": "A minimum counts if the guest has pulled none of the sheet's atoms from its place and lies within 3.2 Å of the defect's axis, or else only where no other was found. A landing is the lowest such one that an atom dropped from that side relaxed into, which can lie within the sheet, or at which the proposed paths stopped at over 2.1 Å from the middle on that side, if the way from there has the same top. A barrier is the path's top over that landing, so it leaves out the energy to get away again afterwards. The binding energy is the free atom's and the empty sheet's, less that of the deepest minimum that counts, which needn't lie on the path. A height is over the sheet's middle plane, as that lies about the atom. The solid metal is fcc Ca.", "empty_sheet": {"cell": "W27S52", "unstrained_lattice_constant_A": 3.17, "faces_are_alike": true, "widest_straight_channel_radius_to_the_nuclei_A": 1.73, "cell_moment_muB": {"r²SCAN+rVV10": 0.0, "HSE06+rVV10": 0.0, "rev-vdW-DF2": 0.0, "RPBE": 0.0}, "highest_filled_and_lowest_empty_level_from_the_upper_vacuum_eV": {"r²SCAN+rVV10": [-5.91, -4.51], "HSE06+rVV10": [-6.18, -4.34]}, "about": "This is the lowest form that was found from starts near the plain cut. One whose atoms have hopped to other sites could be lower.", "largest_move_as_the_opening_relaxed_A": 0.19}, "free_atom_moment_muB": {"r²SCAN+rVV10": 0.0, "HSE06+rVV10": 0.0, "rev-vdW-DF2": 0.0, "RPBE": 0.0}, "energies": {"barrier_from_above_eV": {"r²SCAN+rVV10": 7.25, "HSE06+rVV10": 7.14, "rev-vdW-DF2": 7.07, "RPBE": 7.57}, "binding_energy_eV": {"r²SCAN+rVV10": 3.42, "HSE06+rVV10": 3.28, "rev-vdW-DF2": 2.95, "RPBE": 2.37}, "top_over_the_free_atom_eV": {"r²SCAN+rVV10": 3.83, "HSE06+rVV10": 3.86, "rev-vdW-DF2": 4.12, "RPBE": 5.2}, "deepest_minimum_over_the_solid_metal_eV": {"r²SCAN+rVV10": -1.19}, "top_over_the_solid_metal_eV": {"r²SCAN+rVV10": 6.07}, "deepest_minimum_over_an_adatom_on_the_perfect_sheet_eV": {"r²SCAN+rVV10": -2.21, "HSE06+rVV10": -2.32, "rev-vdW-DF2": -2.09, "RPBE": -2.12}, "top_over_an_adatom_on_the_perfect_sheet_eV": {"r²SCAN+rVV10": 5.05, "HSE06+rVV10": 4.82, "rev-vdW-DF2": 4.98, "RPBE": 5.45}}, "agreement": {"barrier_from_above": "The 4 functionals span 0.50 eV (7% of r²SCAN+rVV10's value), and agree on the sign.", "binding_energy": "The 4 functionals span 1.05 eV (31% of r²SCAN+rVV10's value), and agree on the sign.", "top_over_the_free_atom": "The 4 functionals span 1.37 eV (36% of r²SCAN+rVV10's value), and agree on the sign."}, "rates": {"about": "log₁₀ of the passages a second of an atom at the upper landing, by Arrhenius's law with an assumed, and not calculated, attempt frequency of 10¹³ per second. It leaves out getting away on the far side, and the atom's leaving by easier ways.", "at_100_C": {"r²SCAN+rVV10": -84.9, "HSE06+rVV10": -83.4, "rev-vdW-DF2": -82.5, "RPBE": -89.2, "spread_in_decades": 6.8}, "at_400_C": {"r²SCAN+rVV10": -41.3, "HSE06+rVV10": -40.5, "rev-vdW-DF2": -39.9, "RPBE": -43.7, "spread_in_decades": 3.7}}, "landing_from_above": {"height_A": 2.61, "nearest_neighbours_A": {"S": [2.96, 2.98], "W": [3.03, 3.18, 3.2]}, "guest_hirshfeld_moment_muB": 0.0, "guest_bader_charge_e": 1.47, "largest_move_of_a_sheet_atom_A": 0.17, "cell_moment_muB": {"r²SCAN+rVV10": 0.0, "HSE06+rVV10": 0.0, "rev-vdW-DF2": 0.0, "RPBE": 0.0}, "highest_filled_and_lowest_empty_level_from_the_upper_vacuum_eV": {"r²SCAN+rVV10": [-4.41, -3.57], "HSE06+rVV10": [-4.67, -3.37]}}, "top_of_the_path": {"height_A": -0.0, "nearest_neighbours_A": {"W": [2.41, 2.64, 2.64, 3.32, 3.32], "S": [2.99, 2.99, 2.99, 2.99]}, "guest_hirshfeld_moment_muB": 0.0, "guest_bader_charge_e": 1.08, "sheet_bonds_opened": ["W–W from 2.84 to 4.84 Å", "W–W from 2.84 to 4.84 Å"], "sheet_bonds_made": ["S–W from 4.14 to 2.49 Å", "S–W from 4.14 to 2.49 Å"], "largest_move_of_a_sheet_atom_A": 1.76, "cell_moment_muB": {"r²SCAN+rVV10": 0.0, "HSE06+rVV10": 0.0, "rev-vdW-DF2": 0.0, "RPBE": 0.0}, "highest_filled_and_lowest_empty_level_from_the_upper_vacuum_eV": {"r²SCAN+rVV10": [-5.19, -4.54], "HSE06+rVV10": [-5.5, -4.44]}, "energy_of_bending_the_sheet_alone_eV": 6.0}, "path": {"about": "From above to below, in r²SCAN+rVV10, without the finer mesh. Energies count from the landing from above, and the images' include the smearing's entropy.", "steps": [{"minimum_eV": 0.0, "height_A": 2.61, "nearest_neighbours_A": {"S": [2.96, 2.98], "W": [3.03, 3.18, 3.2]}}, {"hop": "climbed", "top_eV": 7.2, "images_height_A": [2.61, 2.37, 2.17, 1.04, -0.0, -1.17, -2.1, -2.36, -2.61], "images_eV": [0.0, 1.63, 3.78, 6.15, 7.2, 5.86, 3.84, 1.62, 0.0], "images_cell_moment_muB": [0, 0, 0, 0, 0, 0, 0, 0, 0]}, {"minimum_eV": 0.0, "height_A": -2.61, "nearest_neighbours_A": {"S": [2.96, 2.98], "W": [3.03, 3.18, 3.2]}}], "crosses_this_far_from_the_axis_A": 1.0, "higher_paths_tops_eV": [8.92]}, "structures": {"about": "Cartesian positions in Å, from r²SCAN+rVV10, of the guest and of 24 of the sheet's atoms about its way.", "cell": [[14.265, 8.236, 0.0], [-14.265, 8.236, 0.0], [0.0, 0.0, 17.0]], "empty": ["W 3.12 -1.80 0.00", "W 1.42 0.82 0.00", "S 3.05 0.02 1.56", "S 3.05 0.02 -1.56", "W 4.71 0.92 0.00", "W -1.42 0.82 0.00", "W -3.15 3.62 0.00", "S -1.54 2.64 1.56", "S -1.54 2.64 -1.56", "W 0.00 3.60 0.00", "S 1.54 2.64 1.56", "S 1.54 2.64 -1.56", "W 3.15 3.62 0.00", "S 4.74 2.74 1.56", "S 4.74 2.74 -1.56", "W -3.12 -1.80 0.00", "S -1.51 -2.65 1.56", "S -1.51 -2.65 -1.56", "W 1.56 -4.54 0.00", "W 0.00 -1.64 0.00", "S 1.51 -2.65 1.56", "S 1.51 -2.65 -1.56", "S -3.05 0.02 1.56", "S -3.05 0.02 -1.56"], "landing_from_above": ["Ca 0.31 0.16 2.57", "W 3.14 -1.77 -0.02", "W 1.53 0.88 -0.11", "S 3.08 0.04 1.53", "S 3.16 0.00 -1.61", "W 4.74 0.93 -0.02", "W -1.48 0.68 -0.03", "W -3.12 3.59 0.01", "S -1.49 2.57 1.55", "S -1.52 2.62 -1.56", "W 0.04 3.61 -0.02", "S 1.57 2.64 1.53", "S 1.58 2.73 -1.61", "W 3.17 3.64 -0.02", "S 4.75 2.74 1.55", "S 4.77 2.75 -1.58", "W -3.18 -1.84 -0.01", "S -1.57 -2.66 1.57", "S -1.57 -2.69 -1.59", "W 1.55 -4.50 0.01", "W -0.15 -1.62 -0.03", "S 1.48 -2.57 1.55", "S 1.51 -2.62 -1.56", "S -3.09 -0.03 1.57", "S -3.12 -0.02 -1.59"], "top_of_the_path": ["Ca 0.86 0.50 0.00", "W 3.16 -1.90 0.00", "W 2.95 1.70 0.00", "S 3.34 -0.08 1.57", "S 3.34 -0.08 -1.57", "W 5.15 0.64 0.00", "W -1.78 0.66 0.00", "W -3.14 3.56 0.00", "S -1.56 2.55 1.54", "S -1.56 2.55 -1.54", "W -0.06 3.68 0.00", "S 1.60 2.93 1.57", "S 1.60 2.93 -1.57", "W 3.12 4.14 0.00", "S 4.66 2.69 1.50", "S 4.66 2.69 -1.50", "W -3.29 -1.90 0.00", "S -1.73 -2.77 1.62", "S -1.73 -2.77 -1.62", "W 1.52 -4.50 0.00", "W -0.31 -1.87 0.00", "S 1.43 -2.63 1.54", "S 1.43 -2.63 -1.54", "S -3.26 -0.11 1.62", "S -3.26 -0.11 -1.62"]}, "run_times": ["relaxation with r²SCAN+rVV10 in our DFT code (3 atoms): 5 s on 8 vCPUs (AMD EPYC).", "starting structures, relaxed by the learned potential PET-MAD-S 1.6 (79 atoms): 45 s on 4 vCPUs (AMD EPYC).", "r²SCAN+rVV10 relaxations in our DFT code, with searches for lower electronic states, 18 runs (79 to 80 atoms): 65 to 213 s each on 16 vCPUs (AMD EPYC).", "a search for resting places and paths, by the learned potential PET-MAD-S 1.6 (80 atoms): 954 s on 8 vCPUs (Intel Xeon).", "r²SCAN+rVV10 climbing elastic band in our DFT code, with a search for lower electronic states at its top, 3 runs (80 atoms): 461 to 1,707 s each on 16 vCPUs (AMD EPYC, Intel Xeon).", "single points in our DFT code, with searches for lower electronic states, by r²SCAN+rVV10, rev-vdW-DF2, RPBE, 4 runs (1 to 80 atoms): 56 to 1,169 s each on 16 vCPUs (AMD EPYC, Intel Xeon).", "HSE06+rVV10 single point in our DFT code, started from r²SCAN+rVV10's, with searches for lower electronic states, 2 runs (80 atoms): 5,756 to 10,229 s each on 16 vCPUs (Intel Xeon).", "single points in our DFT code, with searches for lower electronic states, by r²SCAN+rVV10 (79 atoms): 1,211 s on 16 vCPUs (Intel Xeon).", "HSE06+rVV10 single point in our DFT code, started from r²SCAN+rVV10's, with searches for lower electronic states, 2 runs (1 to 79 atoms): 23 to 28 s each on one H200.", "r²SCAN+rVV10 relaxation of the solid metal in our DFT code (1 atoms): 32 s on 8 vCPUs (AMD EPYC)."]}